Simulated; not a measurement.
{"formula": "Ni(SCN)2", "space_group": "C2/m", "property": "orbital make-up of the electronic states", "method": {"name": "r²SCAN+rVV10, with Löwdin's projections of the states", "program": "our DFT code", "known_error": "In our tests on 61 crystals, our DFT code and VASP agreed within 0.05 eV on a centre and 1 point on a share nine times in ten, but another choice of orbitals often changes a share by 10 to 60% of itself, and typically moves a centre by 0.1 eV, or by 0.3 for an early metal's d and 0.7 for a metal's p."}, "notes": ["Our DFT code projects the states on free atoms' orbitals, made orthogonal by Löwdin's method, and our own script averages over energy, so counts and shares are approximate.", "A shell's centre is the mean energy of the middle 80% of its filled states, over all its element's atoms, and its marks are the means around their 10% and 90% points. Its count includes its share of the bonds, so a formally empty shell has one too.", "What a shell has below the lowest energy that is counted, as in the 2s bands of N, O and F, is left out, so its count can be short.", "Energies are from the valence-band top, and states are counted down to −12 eV. A shell may have gaps between its marks, so its centre is a mean and needn't be a level. Weight in a distant band can pull a mark far out, and the centre too.", "The shares of the highest filled and the lowest empty state are means over any states that are degenerate with them. Those within 0.3 eV can differ, since a flatter band nearby can outweigh that state.", "The rest of the states lies in shells that aren't named, such as most elements' outer s, or in no orbital, as between the atoms. Most metals' empty p shells aren't projected on, so their neighbours' counts and shares take in part of that weight.", "The remaining notes are on the crystal's structure and ground state.", "Without a U, the gap in r²SCAN+rVV10 of a compound with moments on an open d shell can be several times too narrow.", "r²SCAN+rVV10 can choose the wrong magnetic order, or give one to a crystal that really has none."], "values": {"filled_shells": {"Ni 3d": {"electrons_per_atom": 8.4, "centre_eV": -2.27, "lower_mark_eV": -4.8, "upper_mark_eV": -0.9}, "C 2p": {"electrons_per_atom": 2.1, "centre_eV": -4.83, "lower_mark_eV": -6.4, "upper_mark_eV": -2.8}, "N 2p": {"electrons_per_atom": 3.7, "centre_eV": -4.66, "lower_mark_eV": -7.7, "upper_mark_eV": -1.3}, "S 3p": {"electrons_per_atom": 4.2, "centre_eV": -3.32, "lower_mark_eV": -7.1, "upper_mark_eV": -0.6}}, "shares_within_0.3_eV_of_the_valence_band_top_percent": {"S 3p": 53, "Ni 3d": 24, "N 2p": 18, "C 2p": 1, "the rest": 4}, "shares_within_0.3_eV_of_the_conduction_band_bottom_percent": {"Ni 3d": 67, "S 3p": 18, "N 2p": 9, "C 2p": 3, "the rest": 3}, "shares_of_the_highest_filled_state_percent": {"S 3p": 61, "N 2p": 21, "Ni 3d": 17, "the rest": 1}, "shares_of_the_lowest_empty_state_percent": {"Ni 3d": 69, "S 3p": 16, "N 2p": 8, "C 2p": 3, "the rest": 4}}, "structure": {"cell": {"a": 10.399, "b": 3.607, "c": 6.087, "beta": 106.73}, "sites": [["Ni", "2a", 0, 0, 0], ["C", "4i", 0.2347, 0, 0.7869], ["N", "4i", 0.1327, 0, 0.8304], ["S", "4i", 0.3812, 0, 0.7349]], "relaxed_in": "r²SCAN+rVV10", "starting_structure": "a measured one from the Crystallography Open Database"}, "ground_state": {"method": "r²SCAN+rVV10", "program": "our DFT code", "energy_above_hull_meV_per_atom": 313, "magnetic_order": "antiferromagnetic"}, "run_times": {"this_property": ["Our DFT code, r²SCAN+rVV10 single point with density of states (14 atoms, 8×8×8 k-mesh, 16×16×16 k-mesh for the density of states, spin-polarised): 2.4 min on 16 vCPUs (AMD EPYC)."]}}